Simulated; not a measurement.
{"formula": "SeO2", "space_group": "Pmc2_1", "property": "Seebeck coefficient against doping and temperature", "of": {"carriers": "electrons"}, "method": {"name": "Boltzmann equation at a constant relaxation time, on HSE06's bands with spin–orbit coupling, as our own script fitted them to its levels and r²SCAN's", "program": "The DFT code and BoltzTraP2 26.3.1", "known_error": "In our only tests with gaps over 1 eV in r²SCAN, on three oxides and TiCoSb, whose gaps reach 2.2 eV, it fell short of all 14 measured coefficients, typically by a third."}, "notes": ["BoltzTraP2 interpolated the bands from 176 k-points that symmetry leaves distinct, and misses further points near the edges by about 2 meV.", "Each mass is that of one parabolic band with as many electrons and the same conductivity or Seebeck coefficient.", "While one sign of carrier conducts, the coefficient depends on how the relaxation time changes with energy, and not on its length. The second set of values has scattering in proportion to the density of states, which in doped crystals missed measurements by more, nearly always falling short, and sometimes had the wrong sign.", "The highest power factor is sought among the dopings of 10¹⁷ to 10²¹ per cm³ that give the coefficient the carriers' own sign, and leave the Fermi level within 0.5 eV of the gap.", "Doping only moves the Fermi level in the static crystal's bands, which is crude at 10²¹ per cm³. Phonon drag and polarons are left out, and whether the crystal can be so doped or so heated isn't calculated.", "The remaining notes are on the crystal's structure and ground state.", "The gap in r²SCAN+rVV10 is typically 20 to 30% too narrow, by our tests."], "caution": "Some of these results are doubtful; see the notes after them.", "values": {"net_doping_per_cm3": [1e+18, 1e+19, 1e+20, 1e+21], "seebeck_coefficient_microvolt_per_K": {"300 K": [-574, -376, -181, -46], "600 K": [-647, -449, -253, -86], "900 K": [-698, -500, -304, -124]}, "seebeck_coefficient_with_scattering_by_density_of_states_microvolt_per_K": {"300 K": [-541, -345, -160, 11], "600 K": [-605, -407, -209, -16], "900 K": [-645, -446, -248, -54]}, "seebeck_coefficient_by_axis_microvolt_per_K": {"a": {"300 K": [-574, -376, -181, -41], "600 K": [-644, -446, -250, -83], "900 K": [-696, -498, -301, -123]}, "b": {"300 K": [-579, -381, -186, -56], "600 K": [-655, -456, -260, -92], "900 K": [-703, -505, -308, -124]}, "c": {"300 K": [-541, -344, -157, -60], "600 K": [-641, -443, -252, -106], "900 K": [-714, -516, -322, -156]}}, "conductivity_over_relaxation_time_1e18_per_ohm_m_s": {"300 K": [0.028, 0.28, 2.8, 22], "600 K": [0.025, 0.25, 2.4, 18], "900 K": [0.019, 0.19, 1.9, 14]}, "conductivity_over_relaxation_time_by_axis_1e18_per_ohm_m_s": {"a": {"300 K": [0.06, 0.6, 6.0, 45], "600 K": [0.054, 0.53, 5.2, 38], "900 K": [0.041, 0.41, 4.0, 30]}, "b": {"300 K": [0.02, 0.2, 2.0, 18], "600 K": [0.019, 0.19, 1.8, 15], "900 K": [0.015, 0.15, 1.5, 11]}, "c": {"300 K": [0.0035, 0.034, 0.3, 2.4], "600 K": [0.0026, 0.026, 0.25, 2.0], "900 K": [0.0021, 0.021, 0.2, 1.7]}}, "fermi_level_above_the_conduction_band_bottom_eV": {"300 K": [-0.11, -0.05, 0.02, 0.19], "600 K": [-0.27, -0.15, -0.02, 0.16], "900 K": [-0.46, -0.29, -0.1, 0.12]}, "conductivity_mass_in_electron_masses": {"300 K": [1.0, 1.0, 1.0, 1.3], "600 K": [1.1, 1.1, 1.2, 1.5], "900 K": [1.5, 1.5, 1.5, 2.0]}, "seebeck_mass_in_electron_masses": {"300 K": [1.9, 1.9, 1.8, 1.5], "600 K": [1.6, 1.6, 1.6, 1.5], "900 K": [1.6, 1.6, 1.6, 1.6]}, "highest_power_factor_over_relaxation_time_1e10_W_per_m_K2_s": {"300 K": 9.2, "600 K": 19, "900 K": 25}, "doping_at_that_power_factor_per_cm3": {"300 K": 1e+20, "600 K": 3e+20, "900 K": 5e+20}, "seebeck_coefficient_at_that_power_factor_microvolt_per_K": {"300 K": -165, "600 K": -166, "900 K": -176}, "gap_of_these_bands_eV": 5.1}, "structure": {"cell": {"a": 5.081, "b": 4.496, "c": 14.602}, "sites": [["Se", "2a", 0, 0.0252, 0], ["Se", "2a", 0, 0.4576, 0.2522], ["Se", "2b", 0.5, 0.1651, 0.6892], ["Se", "2b", 0.5, 0.4123, 0.9418], ["O", "2a", 0, 0.1024, 0.2321], ["O", "2a", 0, 0.3264, 0.474], ["O", "2b", 0.5, 0.0254, 0.5864], ["O", "2b", 0.5, 0.4428, 0.3397], ["O", "4c", 0.249, 0.4409, 0.669], ["O", "4c", 0.2502, 0.1366, 0.9195]], "relaxed_in": "r²SCAN+rVV10", "starting_structure": "a calculated one from the Materials Project"}, "ground_state": {"method": "r²SCAN+rVV10", "program": "dft", "energy_above_hull_meV_per_atom": 0, "magnetic_order": "none"}, "notes_on_the_results": {"notes": ["The bands are r²SCAN's, corrected by a fit to HSE06's own levels at 48 k-points. Near the edges the fit misses a point that is left out of it by about 7 meV, on average.", "The bands have a gap of 5.10 eV, against a gap of 4.08 eV in r²SCAN with spin–orbit coupling.", "Within 0.3 eV of their bottom, the conduction bands have minima at Γ (one valley), at Γ (one valley, 0.03 eV higher), at the zone-boundary point k = (0, 0.5, 0) (one valley, 0.15 eV higher) and at the zone-boundary point k = (0, 0.5, 0.5) (one valley, in one spin–orbit branch, 0.20 eV higher). Here k is in the reciprocal axes of the conventional cell. Near the valence band's top the fit misses one of HSE06's own levels by 33 meV. Valleys with a barrier of under 15 meV between them count as one. Where the coupling parts the spins, a valley that is named for a point may lie beside it.", "The values without an axis are for grains of all orientations side by side. It can conduct under 5% as well along c as it does at best, so the coefficient there is of little use."]}, "run_times": {"this_property": ["r²SCAN single point (24 atoms, 32 k-points): 18 s on 4 vCPUs (AMD EPYC).", "r²SCAN single point (24 atoms, 120 k-points): 14 s on 16 vCPUs (AMD EPYC).", "r²SCAN single point with band energies (24 atoms, 32 k-points, bands at 59 k-points): 22 s on 16 vCPUs (AMD EPYC).", "r²SCAN single point with band energies, 2 runs (24 atoms, 32 k-points): 23 s (bands at 7 k-points) and 24 s (bands at 11 k-points) on 4 vCPUs (AMD EPYC).", "r²SCAN+SOC single point with band energies, 7 runs (24 atoms, 32 k-points): from 24 s (bands at 6 k-points) to 69 s (bands at 47 k-points) on 16 vCPUs (AMD EPYC), summing to 5.7 min.", "Gaussian-process model of a hybrid's correction to the bands, 4 runs: 2 to 3 s each on 4 vCPUs (AMD EPYC), summing to 10 s.", "HSE06+SOC single point with band energies, 6 runs (24 atoms, 12 k-points, light settings): from 89 s (bands at 6 k-points) to 2.5 min (bands at 9 k-points) on 32 vCPUs (AMD EPYC), summing to 11 min.", "BoltzTraP2, band interpolation and Boltzmann transport (24 atoms, 44 bands, 176 irreducible k-points): 8 s on 4 vCPUs (AMD EPYC).", "BoltzTraP2, band interpolation and search for valleys (24 atoms, 44 bands, 176 irreducible k-points): 3 s on 4 vCPUs (AMD EPYC).", "Together these used 7.7 vCPU-hours."]}}